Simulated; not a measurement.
{"series": "Ni through monolayer 1H-MoS₂ with one S vacancy in the upper face, under biaxial tension", "what_changes": "the strain", "about": "These values are gathered from the members' own records, and the series may have further members that aren't given here. A pair of members is compared in the methods that have both. The methods disagree on it if two put it in opposite orders, each by more than any stated margin, and it's otherwise too close to tell if one is within that margin. Signs are counted likewise. A percentage is null where the mean size is within the margin. Agreement between methods doesn't show that they're right.", "quantities": [{"quantity": "the barrier for one neutral atom to pass through, from where it lands on the upper face (0 where it falls into the opening; a low one can hide a deep trap, as it leaves out the energy to get away), in eV", "methods_and_checks": ["Plane-wave PAW DFT in our DFT code, on a neutral, free-standing sheet. r²SCAN+rVV10 (in TaS₂ and NbS₂, rev-vdW-DF2) relaxed the minima and paths, which the learned potential PET-MAD-S 1.6 proposed, and the other functionals are single points at its structures. The barriers are unchecked, as we found no measured one for a metal's passage through a known opening. Against related measurements, mostly on supported sheets or bulk crystals, r²SCAN+rVV10 missed two of our marks. Taking a top under the free atom's energy plus 0.3 eV as passable, it gave 4 of 5 reported outcomes (3 of them inferred with DFT's help), but not the only one that was blocked, Au at bilayer silica. For K on graphene it gave a binding 46% (0.46 eV) stronger, and a height just over 7% lower, than those on graphite, against marks of 25% and 7%. It met our marks on 6 bond lengths in graphene's holes (1.2% off on average; 4 are EXAFS fits of N-doped carbon powders) and on adatoms' sites and magnetism (5 of 6 right, but not Co's site). The search can miss a lower path or minimum. A second one, with other random starts and twice the effort, moved 5 of 58 random cases' barriers by over 0.1 eV: one down by 0.4 eV (53%), and four up by 8 to 14%. Another learned potential led DFT to a barrier over 0.1 eV lower in 2 of 27 (by 4 to 5%), and to such a deeper minimum in 1 of 28 (by 7% of its binding). Cells about twice as large moved 10 barriers by 0.05 eV on average (1.5% of their mean, but 45% of the smallest), and their binding energies by up to 7%, though the cases that depend most on the k-mesh weren't among them. In 4 cases VASP, on the same structures, differed by up to 0.02 eV in the barrier (at most 8%) and up to 0.13 eV in the binding energy (29% of that one)."], "members": [{"member": "0%", "r²SCAN+rVV10": 3.99, "HSE06+rVV10": 4.21, "rev-vdW-DF2": 4.05, "RPBE": 4.3}, {"member": "2%", "r²SCAN+rVV10": 3.1, "HSE06+rVV10": 3.32, "rev-vdW-DF2": 3.2, "RPBE": 3.43}, {"member": "4%", "note": "In r²SCAN+rVV10 the cell's moment is 0 μB at the upper landing and 2 at the top, so the barrier assumes that the spin changes freely on the way.", "r²SCAN+rVV10": 2.13, "HSE06+rVV10": 2.02, "rev-vdW-DF2": 2.54, "RPBE": 2.7}, {"member": "6%", "note": "From below the atom can stop at a height of -1.5 Å, but a way that never rises more than 0.1 eV above that leads on to a minimum that is 0.18 eV lower, in r²SCAN+rVV10 on the coarser k-mesh. So that minimum is taken as the landing. In r²SCAN+rVV10 the cell's moment is 0 μB at the upper landing and 2 at the top, so the barrier assumes that the spin changes freely on the way.", "r²SCAN+rVV10": 0.7, "HSE06+rVV10": 0.13, "rev-vdW-DF2": 1.24, "RPBE": 1.5}], "agreement": {"margin": 0.1, "all methods": {"on_each_member's_sign": {"agree": 4, "disagree": 0}, "on_each_pair's_order": {"agree": 6, "disagree": 0}}, "HSE06+rVV10 against r²SCAN+rVV10": {"on_each_member's_sign": {"agree": 4, "disagree": 0}, "on_each_pair's_order": {"agree": 6, "disagree": 0}, "mean_difference": -0.06, "mean_absolute_difference_as_percent_of_the_mean_size": 11.3, "mean_absolute_difference_in_changes_between_members_as_percent_of_their_mean_size": 24.9}, "rev-vdW-DF2 against r²SCAN+rVV10": {"on_each_member's_sign": {"agree": 4, "disagree": 0}, "on_each_pair's_order": {"agree": 6, "disagree": 0}, "mean_difference": 0.277, "mean_absolute_difference_as_percent_of_the_mean_size": 11.2, "mean_absolute_difference_in_changes_between_members_as_percent_of_their_mean_size": 16.1}, "RPBE against r²SCAN+rVV10": {"on_each_member's_sign": {"agree": 4, "disagree": 0}, "on_each_pair's_order": {"agree": 6, "disagree": 0}, "mean_difference": 0.502, "mean_absolute_difference_as_percent_of_the_mean_size": 20.3, "mean_absolute_difference_in_changes_between_members_as_percent_of_their_mean_size": 15.8}}}, {"quantity": "the atom's binding energy in the deepest minimum that was found at the opening with the sheet's atoms in their places, from the free atom (positive where it binds), in eV", "methods_and_checks": ["Plane-wave PAW DFT in our DFT code, on a neutral, free-standing sheet. r²SCAN+rVV10 (in TaS₂ and NbS₂, rev-vdW-DF2) relaxed the minima and paths, which the learned potential PET-MAD-S 1.6 proposed, and the other functionals are single points at its structures. The barriers are unchecked, as we found no measured one for a metal's passage through a known opening. Against related measurements, mostly on supported sheets or bulk crystals, r²SCAN+rVV10 missed two of our marks. Taking a top under the free atom's energy plus 0.3 eV as passable, it gave 4 of 5 reported outcomes (3 of them inferred with DFT's help), but not the only one that was blocked, Au at bilayer silica. For K on graphene it gave a binding 46% (0.46 eV) stronger, and a height just over 7% lower, than those on graphite, against marks of 25% and 7%. It met our marks on 6 bond lengths in graphene's holes (1.2% off on average; 4 are EXAFS fits of N-doped carbon powders) and on adatoms' sites and magnetism (5 of 6 right, but not Co's site). The search can miss a lower path or minimum. A second one, with other random starts and twice the effort, moved 5 of 58 random cases' barriers by over 0.1 eV: one down by 0.4 eV (53%), and four up by 8 to 14%. Another learned potential led DFT to a barrier over 0.1 eV lower in 2 of 27 (by 4 to 5%), and to such a deeper minimum in 1 of 28 (by 7% of its binding). Cells about twice as large moved 10 barriers by 0.05 eV on average (1.5% of their mean, but 45% of the smallest), and their binding energies by up to 7%, though the cases that depend most on the k-mesh weren't among them. In 4 cases VASP, on the same structures, differed by up to 0.02 eV in the barrier (at most 8%) and up to 0.13 eV in the binding energy (29% of that one)."], "members": [{"member": "0%", "r²SCAN+rVV10": 4.19, "HSE06+rVV10": 3.56, "rev-vdW-DF2": 4.4, "RPBE": 3.56}, {"member": "2%", "r²SCAN+rVV10": 4.32, "HSE06+rVV10": 3.71, "rev-vdW-DF2": 4.52, "RPBE": 3.7}, {"member": "4%", "r²SCAN+rVV10": 4.43, "HSE06+rVV10": 3.85, "rev-vdW-DF2": 4.63, "RPBE": 3.82}, {"member": "6%", "r²SCAN+rVV10": 4.32, "HSE06+rVV10": 3.38, "rev-vdW-DF2": 4.94, "RPBE": 4.16}], "agreement": {"margin": 0.1, "all methods": {"on_each_member's_sign": {"agree": 4, "disagree": 0}, "on_each_pair's_order": {"agree": 3, "disagree": 3}}, "HSE06+rVV10 against r²SCAN+rVV10": {"on_each_member's_sign": {"agree": 4, "disagree": 0}, "on_each_pair's_order": {"agree": 4, "disagree": 1, "too_close_to_tell": 1}, "mean_difference": -0.69, "mean_absolute_difference_as_percent_of_the_mean_size": 16.0, "mean_absolute_difference_in_changes_between_members_as_percent_of_their_mean_size": 152.8}, "rev-vdW-DF2 against r²SCAN+rVV10": {"on_each_member's_sign": {"agree": 4, "disagree": 0}, "on_each_pair's_order": {"agree": 4, "disagree": 1, "too_close_to_tell": 1}, "mean_difference": 0.307, "mean_absolute_difference_as_percent_of_the_mean_size": 7.1, "mean_absolute_difference_in_changes_between_members_as_percent_of_their_mean_size": 176.4}, "RPBE against r²SCAN+rVV10": {"on_each_member's_sign": {"agree": 4, "disagree": 0}, "on_each_pair's_order": {"agree": 4, "disagree": 1, "too_close_to_tell": 1}, "mean_difference": -0.505, "mean_absolute_difference_as_percent_of_the_mean_size": 11.7, "mean_absolute_difference_in_changes_between_members_as_percent_of_their_mean_size": 197.2}}}]}